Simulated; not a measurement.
{"material": "amorphous Sb₃₇Te₆₃", "nominal_atomic_percent": {"Sb": 37.0, "Te": 63.0}, "how_its_cells_were_made": "A learned potential (a NEP) cooled 6 melts of about 100 atoms (starting temperature 1200 K) at 2.1 K/ps, under 0.3 GPa, and another, PET-MAD, annealed them. VASP, in r²SCAN+rVV10 without spin, then relaxed each glass's atoms and volume at 0 K. The melts were cooled under a load, which was chosen to bring six trial glasses near their measured densities. So fast a quench leaves more disorder than a real glass has, and the composition may really crystallise or unmix.", "remarks": ["Some of these results are doubtful; see the notes after them."], "cell": "Number 3 of 5. One cell's values scatter about the glass's.", "atoms_in_the_cell": {"Sb": 36, "Te": 62}, "structure": {"method": "A learned potential's quench, last relaxed in r²SCAN+rVV10 by our DFT code.", "cubic_cell_side_angstrom": 15.064, "positions_angstrom": {"Sb": [[3.12, 13.82, 0.59], [1.81, 4.59, 12.6], [13.14, 3.01, 8.02], [12.01, 5.99, 11.78], [2.14, 1.53, 3.61], [0.69, 6.18, 6.36], [0.11, 2.37, 1.18], [9.96, 13.19, 6.2], [2.85, 14.34, 5.57], [5.87, 8.83, 7.84], [9.21, 2.05, 9.01], [11.46, 6.38, 6.46], [5.96, 2.79, 4.89], [11.76, 5.87, 1.52], [3.06, 13.87, 9.67], [2.9, 10.58, 4.87], [5.05, 2.03, 12.56], [10.15, 10.05, 14.75], [4.66, 9.91, 12.0], [4.6, 6.44, 4.95], [14.32, 13.56, 8.42], [13.95, 9.48, 4.57], [7.36, 13.98, 11.64], [6.96, 14.15, 3.79], [4.25, 4.05, 1.24], [10.67, 0.64, 2.45], [3.3, 3.7, 8.85], [10.17, 9.21, 3.68], [0.71, 8.21, 14.2], [7.61, 1.54, 0.25], [11.61, 13.29, 11.67], [13.66, 9.36, 9.91], [2.54, 9.28, 9.9], [4.1, 9.63, 0.98], [13.54, 14.49, 4.38], [8.94, 8.74, 10.71]], "Te": [[0.85, 3.21, 10.32], [9.13, 14.28, 9.23], [12.35, 8.79, 12.36], [2.54, 2.19, 14.08], [1.3, 8.76, 2.35], [0.13, 12.46, 5.48], [13.51, 6.55, 4.43], [6.47, 3.97, 7.64], [5.03, 0.83, 9.87], [1.48, 0.55, 7.78], [11.63, 2.44, 10.47], [5.58, 12.05, 10.34], [0.95, 7.41, 11.29], [13.17, 2.8, 14.22], [13.54, 11.95, 13.33], [11.91, 0.33, 14.71], [11.05, 3.53, 6.19], [0.22, 14.58, 1.7], [6.47, 10.28, 14.39], [12.31, 0.06, 7.11], [10.23, 5.48, 14.0], [7.73, 2.95, 11.3], [3.45, 7.4, 14.25], [6.23, 7.8, 10.65], [3.94, 11.76, 7.21], [9.66, 6.47, 3.69], [11.49, 12.61, 3.79], [8.64, 14.07, 1.24], [8.22, 10.57, 1.69], [11.62, 9.62, 6.24], [14.1, 0.13, 10.93], [5.47, 0.29, 6.32], [9.29, 3.08, 2.01], [9.86, 6.16, 9.92], [12.04, 12.18, 0.55], [13.14, 3.0, 3.13], [0.75, 9.02, 6.73], [5.56, 14.37, 13.99], [12.19, 8.73, 1.54], [0.61, 11.25, 10.68], [3.26, 3.56, 5.29], [9.04, 0.6, 5.11], [14.93, 2.59, 5.24], [11.93, 11.64, 9.33], [4.37, 4.67, 11.3], [3.18, 6.52, 8.11], [9.12, 11.8, 12.44], [8.37, 7.64, 13.94], [13.59, 5.92, 8.46], [4.28, 12.43, 2.84], [5.38, 9.13, 4.57], [6.31, 4.33, 14.44], [9.57, 1.39, 13.11], [6.22, 5.46, 2.81], [1.46, 14.3, 12.07], [2.51, 11.33, 14.37], [7.36, 6.47, 6.89], [14.42, 5.8, 14.86], [7.71, 11.75, 5.09], [4.95, 1.42, 2.25], [8.46, 9.93, 8.06], [2.09, 6.32, 3.42]]}}, "density": {"method": "The volume that VASP's r²SCAN+rVV10 gave after the learned potential's quench.", "known_error": "It was about 4% under the measured density in 32 chalcogenide glasses and films.", "g_per_cm3": 5.97}, "thermal_conductivity": {"method": "Calculated by the harmonic theory of Allen and Feldman, in r²SCAN+rVV10 without spin, by our plane-wave PAW DFT code. That relaxed the cell's atoms again at its volume, to 0.003 eV/Å, and found its force constants by perturbation theory, at 300 eV and Γ. They were interpolated to 4×4×4 wavevectors. The long-ranged forces of the Born charges are left out in this cell, where the filled and empty levels at that k-point, which may be a defect's, lie within 0.5 eV, and the levels there are smeared by 0.05 eV. A mode's diffusivity sums its couplings to the others by the heat flux, and we gave that sum's delta function a Gaussian's standard deviation of 0.27 meV, which is four spacings of the lower half of the modes. The modes have Bose–Einstein statistics, and the structure is frozen at every temperature. Anharmonicity, the long free paths of sound waves, any electrons' heat and a film's interfaces are left out.", "known_error": "It usually reads low, and it failed its check on changes. For about 35 chalcogenide glasses and films at room temperature, it gave a median of about 0.75 of the measured value, and 0.6 to 1.15 for eight in ten. Most bulk selenides read about 0.7, as did Ge₂Sb₂Te₅, the best-measured film, while one laboratory's films and two Te-rich glasses mostly read high. It followed the changes among bulk Ge–Ga–Se glasses, but among like tellurides it did worse than assuming none. Other temperatures are unchecked, and many such glasses soften or crystallise below 600 K.", "at_300_k_w_per_m_k": 0.182, "along_x_y_and_z_at_300_k_w_per_m_k": [0.188, 0.169, 0.189], "by_temperature_w_per_m_k": {"100 K": 0.17, "150 K": 0.177, "200 K": 0.18, "250 K": 0.181, "300 K": 0.182, "400 K": 0.183, "500 K": 0.183, "600 K": 0.183}}, "notes_on_the_results": {"remarks": ["5 of the 6 melts showed Bragg peaks at first, and ended amorphous only when cooled again, faster.", "1 of the 6 melts ended with crystallites or stacked layers, and is left out."]}, "run_times": ["r²SCAN+rVV10 relaxation, perturbation theory and Allen–Feldman sums in our DFT code (98 atoms): 2,877 s on 16 vCPUs (AMD EPYC)."]}